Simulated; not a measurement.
{"material": "amorphous Ca₀.₇La₀.₃O₁.₁₅ on GaN", "family": "amorphous insulators on GaN and silicon carbide", "design": {"channel": "GaN", "host": "Ca", "guest": "La", "share": 0.3, "nitrogen": 0}, "what": "one cell of amorphous Ca₀.₇La₀.₃O₁.₁₅", "formula": "Ca33La14O54", "method": "Quenched from the melt with the learned potential PET-MAD, which also gave the vibrations, and relaxed with its cell in r²SCAN (our DFT code). The gap with vibrations is from one snapshot, so its difference from the gap at rest is noisy. A gap is at Γ. It passes over one filled level for every 20 anions, and up to as many empty ones that are spread over fewer than ten atoms. The optical permittivity is from r²SCAN in VASP.", "check_against_measurements": {"summary": "Barriers for holes were compared with 18 photoemission values from three groups, mostly of simple oxides on GaN. A change of insulator within one group's values was 0.63 eV off, against 1.03 eV for predicting no change, but among the metal oxides alone it was hardly better than predicting no change. Barriers for electrons failed the same check (1.6 eV off, no better than no change), and oxynitrides, the interface's own dipole and the other properties are unchecked.", "properties": {"barrier for holes": {"bar": "missed, with an error in a change of 0.63 eV, where 0.5 was allowed and predicting no change gives 1.03", "least_change_taken_as_resolved": "0.65 eV"}}, "failed": {"barrier for electrons": "an error in a change of 1.63 eV, against a bar of 0.50 and 1.60 for predicting no change"}}, "known_limit": "Against 12 measured cases on GaN and SiC, ten of this method's conduction edges were within about 0.8 eV, as often high as low. MgO's was about 3 eV too low, and that of an oxide of Al and Ti 1.5 eV too high. So a change in the barrier for electrons between insulators was no better than predicting none.", "caveats": ["By our own rule, a cell is partly crystallised if its cations' strongest Bragg peak is over half a perfect crystal's. Glassy ones have 0.15 to 0.4 of it, and some lie between.", "The hybrid's gaps of these glasses can miss those of real films by about 2 eV either way. Silica's is 9.9 eV against a measured 8.9 (Afanas'ev and Stesmans, 2000), and MgO's barriers on GaN are 2.3 eV for holes and 0.1 for electrons, against a measured 1.2 and 2.8 (Supardan and colleagues, 2019)."], "quench_ps": 13.8, "partly_crystallised": false, "density_g_cm3": 3.991, "optical_permittivity_zz": 3.569, "gap_ev": {"r2scan": 3.349, "hse06": 4.299, "dielectric_dependent_pbe0": 5.285, "dielectric_dependent_pbe0_with_vibrations": 5.094}, "cations": {"Ca": {"anions_around": 5.364, "median_bond_angstrom": 2.369}, "La": {"anions_around": 5.786, "median_bond_angstrom": 2.421}}, "largest_force_left_ev_angstrom": 0.058, "structure_from_learned_potential": {"lattice_angstrom": [[12.031, 0.0, 0.0], [0.0, 12.031, 0.0], [0.0, 0.0, 12.031]], "sites_fractional": [["Ca", 0.5004, 0.431, 0.7546], ["Ca", 0.6705, 0.7065, 0.8548], ["Ca", 0.6444, 0.1986, 0.726], ["O", 0.5259, 0.0183, 0.0213], ["Ca", 0.348, 0.4092, 0.0111], ["O", 0.7435, 0.1547, 0.0423], ["O", 0.8914, 0.146, 0.2772], ["Ca", 0.8414, 0.4725, 0.8262], ["O", 0.1687, 0.3653, 0.4259], ["La", 0.3614, 0.6877, 0.7951], ["O", 0.3556, 0.3115, 0.6526], ["Ca", 0.1245, 0.9623, 0.6107], ["La", 0.6126, 0.6401, 0.5176], ["O", 0.6452, 0.2379, 0.2573], ["O", 0.0029, 0.0321, 0.744], ["Ca", 0.8061, 0.2875, 0.16], ["O", 0.844, 0.9065, 0.2199], ["Ca", 0.385, 0.1753, 0.7902], ["Ca", 0.4602, 0.2102, 0.5178], ["Ca", 0.8658, 0.9236, 0.8089], ["La", 0.336, 0.484, 0.512], ["La", 0.8548, 0.187, 0.8956], ["O", 0.0787, 0.9111, 0.2647], ["O", 0.1895, 0.5415, 0.6294], ["O", 0.8375, 0.6237, 0.9465], ["O", 0.0598, 0.1045, 0.4945], ["O", 0.6904, 0.4798, 0.4388], ["La", 0.1433, 0.5227, 0.2857], ["Ca", 0.2876, 0.2697, 0.2978], ["O", 0.1351, 0.1685, 0.2129], ["La", 0.4081, 0.7804, 0.3622], ["Ca", 0.1741, 0.8008, 0.1145], ["Ca", 0.6224, 0.4918, 0.9999], ["O", 0.4235, 0.3546, 0.3968], ["La", 0.9955, 0.0347, 0.1454], ["O", 0.0182, 0.8355, 0.511], ["Ca", 0.2051, 0.2184, 0.5524], ["Ca", 0.8442, 0.5092, 0.3442], ["O", 0.0372, 0.8799, 0.9975], ["Ca", 0.6931, 0.9837, 0.1153], ["O", 0.7694, 0.7991, 0.7046], ["O", 0.9042, 0.3605, 0.9856], ["Ca", 0.7624, 0.3985, 0.5919], ["O", 0.3258, 0.862, 0.2097], ["O", 0.5043, 0.3804, 0.0978], ["O", 0.4616, 0.5784, 0.6273], ["O", 0.557, 0.8328, 0.4961], ["Ca", 0.1798, 0.7192, 0.5395], ["Ca", 0.6646, 0.9397, 0.6176], ["La", 0.4566, 0.8388, 0.0611], ["O", 0.6568, 0.5141, 0.8113], ["O", 0.7435, 0.0504, 0.7712], ["La", 0.8804, 0.7759, 0.0482], ["La", 0.9655, 0.7542, 0.3165], ["Ca", 0.2205, 0.4086, 0.7638], ["O", 0.0875, 0.2889, 0.6864], ["O", 0.2833, 0.8778, 0.4841], ["Ca", 0.9418, 0.1848, 0.6282], ["Ca", 0.6485, 0.6684, 0.1965], ["O", 0.9762, 0.4005, 0.2266], ["O", 0.8911, 0.312, 0.4829], ["O", 0.787, 0.7211, 0.441], ["La", 0.0946, 0.3017, 0.0702], ["O", 0.2527, 0.0465, 0.7415], ["La", 0.5646, 0.4169, 0.2843], ["O", 0.5303, 0.6231, 0.3433], ["O", 0.2905, 0.7926, 0.9589], ["Ca", 0.0372, 0.4461, 0.5614], ["O", 0.5092, 0.0642, 0.6837], ["Ca", 0.0225, 0.2554, 0.3533], ["Ca", 0.8996, 0.5202, 0.0948], ["O", 0.2352, 0.4025, 0.162], ["Ca", 0.6985, 0.8706, 0.3635], ["O", 0.5309, 0.2658, 0.8628], ["Ca", 0.9447, 0.9923, 0.4082], ["O", 0.7677, 0.0081, 0.4738], ["O", 0.7443, 0.8796, 0.9584], ["O", 0.3603, 0.5057, 0.8549], ["Ca", 0.1741, 0.8989, 0.8588], ["O", 0.0635, 0.6591, 0.1685], ["O", 0.5074, 0.8167, 0.7942], ["Ca", 0.1237, 0.1582, 0.8208], ["O", 0.2711, 0.6317, 0.3952], ["O", 0.8354, 0.6629, 0.2079], ["O", 0.3163, 0.1363, 0.4252], ["O", 0.585, 0.8467, 0.2171], ["La", 0.8959, 0.707, 0.5954], ["O", 0.889, 0.528, 0.6519], ["O", 0.5689, 0.67, 0.0265], ["Ca", 0.2324, 0.9952, 0.3399], ["O", 0.6354, 0.2597, 0.5544], ["O", 0.0052, 0.5895, 0.4238], ["Ca", 0.5615, 0.2079, 0.0425], ["O", 0.0228, 0.1432, 0.983], ["O", 0.8141, 0.2921, 0.7429], ["O", 0.2269, 0.8035, 0.7072], ["Ca", 0.594, 0.9727, 0.8561], ["O", 0.7265, 0.466, 0.1664], ["La", 0.7421, 0.19, 0.4105], ["Ca", 0.385, 0.9255, 0.6428], ["O", 0.2302, 0.2882, 0.9168]]}, "structure_after_r2scan": {"lattice_angstrom": [[12.119, 0.355, 0.059], [0.355, 11.935, -0.315], [0.059, -0.315, 11.904]], "sites_fractional": [["Ca", 0.4939, 0.4458, 0.7547], ["Ca", 0.6633, 0.6957, 0.8559], ["Ca", 0.6486, 0.2098, 0.7424], ["O", 0.5271, 0.0266, 0.0192], ["Ca", 0.3613, 0.407, 0.0049], ["O", 0.7603, 0.1448, 0.037], ["O", 0.8964, 0.1476, 0.2804], ["Ca", 0.8596, 0.4592, 0.8276], ["O", 0.1769, 0.3571, 0.4259], ["La", 0.34, 0.7078, 0.7927], ["O", 0.3586, 0.3248, 0.6543], ["Ca", 0.1207, 0.9594, 0.6115], ["La", 0.6058, 0.657, 0.5229], ["O", 0.65, 0.234, 0.249], ["O", 0.9979, 0.039, 0.7533], ["Ca", 0.8158, 0.2802, 0.1602], ["O", 0.8408, 0.9047, 0.2187], ["Ca", 0.3859, 0.1877, 0.7913], ["Ca", 0.4718, 0.2192, 0.5251], ["Ca", 0.8557, 0.9126, 0.8065], ["La", 0.3365, 0.4838, 0.5155], ["La", 0.8764, 0.1683, 0.8915], ["O", 0.0741, 0.9043, 0.2608], ["O", 0.186, 0.5471, 0.6298], ["O", 0.8261, 0.6001, 0.9559], ["O", 0.0668, 0.1026, 0.488], ["O", 0.6892, 0.4845, 0.4504], ["La", 0.1471, 0.5089, 0.2849], ["Ca", 0.3018, 0.2522, 0.3022], ["O", 0.1491, 0.1513, 0.2232], ["La", 0.3938, 0.7721, 0.3565], ["Ca", 0.1711, 0.7872, 0.1118], ["Ca", 0.6372, 0.4826, 0.996], ["O", 0.4305, 0.346, 0.3954], ["La", 0.9911, 0.0255, 0.1431], ["O", 0.0035, 0.8379, 0.509], ["Ca", 0.2127, 0.2115, 0.5584], ["Ca", 0.8396, 0.5126, 0.3517], ["O", 0.0162, 0.8665, 0.999], ["Ca", 0.689, 0.9849, 0.1135], ["O", 0.748, 0.7996, 0.6986], ["O", 0.9263, 0.3405, 0.9868], ["Ca", 0.7532, 0.4127, 0.6104], ["O", 0.3199, 0.8519, 0.2055], ["O", 0.5153, 0.3927, 0.1004], ["O", 0.456, 0.5914, 0.6279], ["O", 0.5427, 0.8525, 0.4927], ["Ca", 0.1668, 0.7187, 0.5388], ["Ca", 0.6664, 0.9572, 0.6108], ["La", 0.4571, 0.8401, 0.0506], ["O", 0.6653, 0.4998, 0.7948], ["O", 0.7408, 0.0487, 0.7756], ["La", 0.8685, 0.7636, 0.0492], ["La", 0.9631, 0.7506, 0.3138], ["Ca", 0.2173, 0.4233, 0.7678], ["O", 0.086, 0.3031, 0.6854], ["O", 0.2651, 0.873, 0.4809], ["Ca", 0.9465, 0.1979, 0.6229], ["Ca", 0.6489, 0.6654, 0.1961], ["O", 0.9907, 0.3905, 0.2283], ["O", 0.8914, 0.3178, 0.4866], ["O", 0.7785, 0.7223, 0.4395], ["La", 0.1146, 0.2788, 0.0743], ["O", 0.2535, 0.0788, 0.6977], ["La", 0.5655, 0.4213, 0.2847], ["O", 0.5322, 0.6256, 0.3422], ["O", 0.2752, 0.8112, 0.9577], ["Ca", 0.0393, 0.4481, 0.5614], ["O", 0.5159, 0.0757, 0.6812], ["Ca", 0.0293, 0.2505, 0.3566], ["Ca", 0.9082, 0.5073, 0.1013], ["O", 0.252, 0.3797, 0.1628], ["Ca", 0.6909, 0.8758, 0.3584], ["O", 0.5209, 0.2869, 0.8739], ["Ca", 0.9408, 0.9943, 0.4074], ["O", 0.7618, 0.0205, 0.4671], ["O", 0.7402, 0.8685, 0.9522], ["O", 0.3481, 0.523, 0.8587], ["Ca", 0.1396, 0.9187, 0.8746], ["O", 0.0663, 0.6436, 0.1654], ["O", 0.4987, 0.8073, 0.8398], ["Ca", 0.1296, 0.1718, 0.8094], ["O", 0.2688, 0.6243, 0.3925], ["O", 0.8352, 0.6568, 0.2112], ["O", 0.339, 0.1141, 0.4398], ["O", 0.5887, 0.8499, 0.2061], ["La", 0.8907, 0.7066, 0.5917], ["O", 0.8923, 0.532, 0.659], ["O", 0.5725, 0.6604, 0.0275], ["Ca", 0.2185, 0.9972, 0.3366], ["O", 0.6383, 0.2704, 0.5705], ["O", 0.0036, 0.5899, 0.4276], ["Ca", 0.5723, 0.2116, 0.0487], ["O", 0.0599, 0.1128, 0.9781], ["O", 0.8225, 0.284, 0.7503], ["O", 0.1844, 0.8107, 0.7168], ["Ca", 0.5909, 0.9659, 0.851], ["O", 0.7361, 0.4586, 0.175], ["La", 0.7431, 0.2045, 0.4116], ["Ca", 0.3868, 0.9763, 0.5781], ["O", 0.2399, 0.2886, 0.9086]]}, "run_times": ["r²SCAN and HSE06 on the channel's crystal in our DFT code (4 atoms): 11 s on 16 vCPUs (Intel Xeon).", "melt, quench and vibrations of the glass with PET-MAD, 6 runs (101 atoms): 1,682 to 1,901 s each on 4 vCPUs (AMD EPYC).", "r²SCAN relaxation of the glass in our DFT code, 6 runs (101 atoms): 127 to 411 s each on 16 vCPUs (AMD EPYC, Intel Xeon).", "levels of the glass in our DFT code, once with HSE06 and twice with dielectric-dependent PBE0, 6 runs (101 atoms): 355 to 409 s each on 16 vCPUs (AMD EPYC).", "melt and quench of the insulator on the channel with PET-MAD, 10 runs (291 atoms): 1,106 to 3,880 s each on 16 vCPUs (AMD EPYC).", "r²SCAN relaxation of the stack in our DFT code, 10 runs (381 atoms): 609 to 1,574 s each on 16 vCPUs (AMD EPYC, Intel Xeon)."]}